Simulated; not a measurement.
{"formula": "SnTaO3", "space_group": "C2", "property": "Seebeck coefficient against doping and temperature", "of": {"carriers": "electrons"}, "method": {"name": "Boltzmann equation at a constant relaxation time, on HSE06's bands with spin–orbit coupling, as our own script fitted them to its levels and r²SCAN's", "program": "The DFT code and BoltzTraP2 26.3.1", "known_error": "In our tests on five undoped semimetals at 300 K, it had the wrong sign in two, and missed the measured coefficients by 8 to 79 μV/K, while it gave another, Fe₂VAl, a false gap of about 1 eV. In later tests with the DFT code on ScAs and WSi₂, whose bands overlap by over 1 eV, it had the right signs, and missed their small coefficients by up to 7 μV/K. In our tests on 16 doped crystals with gaps under 1 eV in r²SCAN, it missed 66 measured coefficients by 20 μV/K in the median, and nine in ten by under 70."}, "notes": ["BoltzTraP2 interpolated the bands from 462 k-points that symmetry leaves distinct, and misses further points near the edges by about 8 meV.", "The undoped values hang on the gap, and the coefficient above all on the assumption that electrons and holes have the same relaxation time.", "Each mass is that of one parabolic band with as many electrons and the same conductivity or Seebeck coefficient. Those are of the electrons alone, and count the undoped crystal's own among them.", "While one sign of carrier conducts, the coefficient depends on how the relaxation time changes with energy, and not on its length. The second set of values has scattering in proportion to the density of states, which in doped crystals missed measurements by more, nearly always falling short, and sometimes had the wrong sign.", "The highest power factor is sought among the dopings of 10¹⁷ to 10²¹ per cm³ that give the coefficient the carriers' own sign, and leave the Fermi level within 0.5 eV of the gap.", "Doping only moves the Fermi level in the static crystal's bands, which is crude at 10²¹ per cm³. Phonon drag and polarons are left out, and whether the crystal can be so doped or so heated isn't calculated."], "caution": "Some of these results are doubtful; see the notes after them.", "values": {"net_doping_per_cm3": [1e+18, 1e+19, 1e+20, 1e+21], "seebeck_coefficient_microvolt_per_K": {"300 K": [-114, -150, -31, null], "600 K": [-80, -128, -63, null], "900 K": [-84, -101, -87, null]}, "seebeck_coefficient_with_scattering_by_density_of_states_microvolt_per_K": {"300 K": [-76, -104, -17, null], "600 K": [-94, -111, -39, null], "900 K": [-108, -109, -58, null]}, "seebeck_coefficient_by_axis_microvolt_per_K": {"best conducting": {"300 K": [-101, -144, -31, null], "600 K": [-56, -114, -63, null], "900 K": [-68, -88, -86, null]}, "second": {"300 K": [-135, -160, -31, null], "600 K": [-115, -147, -63, null], "900 K": [-107, -120, -87, null]}, "third": {"300 K": [6, -111, -24, null], "600 K": [36, -32, -53, null], "900 K": [38, 10, -72, null]}}, "conductivity_over_relaxation_time_1e18_per_ohm_m_s": {"300 K": [0.76, 2.7, 19, null], "600 K": [2.9, 3.8, 18, null], "900 K": [5.8, 6.4, 17, null]}, "conductivity_over_relaxation_time_by_axis_1e18_per_ohm_m_s": {"best conducting": {"300 K": [1.3, 4.5, 30, null], "600 K": [5.1, 6.4, 29, null], "900 K": [10, 11, 28, null]}, "second": {"300 K": [0.93, 3.6, 25, null], "600 K": [3.6, 4.9, 24, null], "900 K": [7.4, 8.3, 23, null]}, "third": {"300 K": [0.017, 0.041, 0.17, null], "600 K": [0.054, 0.056, 0.17, null], "900 K": [0.091, 0.091, 0.16, null]}}, "undoped_seebeck_coefficient_microvolt_per_K": {"300 K": -47, "600 K": -71, "900 K": -82}, "undoped_seebeck_coefficient_with_scattering_by_density_of_states_microvolt_per_K": {"300 K": -36, "600 K": -91, "900 K": -108}, "undoped_seebeck_coefficient_by_axis_microvolt_per_K": {"best conducting": {"300 K": -33, "600 K": -47, "900 K": -65}, "second": {"300 K": -71, "600 K": -108, "900 K": -105}, "third": {"300 K": 71, "600 K": 45, "900 K": 41}}, "undoped_conductivity_over_relaxation_time_1e18_per_ohm_m_s": {"300 K": 0.69, "600 K": 2.9, "900 K": 5.8}, "undoped_conductivity_over_relaxation_time_by_axis_1e18_per_ohm_m_s": {"best conducting": {"300 K": 1.2, "600 K": 5.0, "900 K": 9.9}, "second": {"300 K": 0.83, "600 K": 3.5, "900 K": 7.3}, "third": {"300 K": 0.018, "600 K": 0.054, "900 K": 0.091}}, "undoped_carriers_of_each_sign_per_cm3": {"300 K": 1.3e+18, "600 K": 8.1e+18, "900 K": 2.1e+19}, "fermi_level_above_the_conduction_band_bottom_eV": {"300 K": [-0.01, 0.04, 0.24, null], "600 K": [-0.01, 0.03, 0.23, null], "900 K": [0.02, 0.04, 0.22, null]}, "conductivity_mass_in_electron_masses": {"300 K": [0.099, 0.11, 0.15, null], "600 K": [0.12, 0.12, 0.16, null], "900 K": [0.14, 0.14, 0.17, null]}, "seebeck_mass_in_electron_masses": {"300 K": [0.3, 0.3, 0.22, null], "600 K": [0.28, 0.28, 0.23, null], "900 K": [0.26, 0.26, 0.23, null]}, "highest_power_factor_over_relaxation_time_1e10_W_per_m_K2_s": {"300 K": 6.3, "600 K": 11, "900 K": 14}, "doping_at_that_power_factor_per_cm3": {"300 K": 1e+19, "600 K": 4e+19, "900 K": 7e+19}, "seebeck_coefficient_at_that_power_factor_microvolt_per_K": {"300 K": -133, "600 K": -118, "900 K": -105}, "gap_of_these_bands_eV": 0.05}, "structure": {"cell": {"a": 5.303, "b": 9.185, "c": 7.049, "beta": 103.35}, "sites": [["Sn", "2a", 0, 0, 0], ["Sn", "2a", 0, 0.3326, 0], ["Ta", "2b", 0, 0.1632, 0.5], ["Ta", "2b", 0, 0.5016, 0.5], ["O", "4c", 0.0486, 0.3298, 0.3336], ["O", "4c", 0.1436, 0.0267, 0.3299], ["O", "4c", 0.1517, 0.6284, 0.3395]], "relaxed_in": "r²SCAN", "starting_structure": "a calculated one from the Alexandria database"}, "ground_state": {"method": "r²SCAN", "program": "dft", "energy_above_hull_meV_per_atom": 108, "magnetic_order": "none"}, "notes_on_the_results": {"notes": ["The bands are r²SCAN's, corrected by a fit to HSE06's own levels at 55 k-points. Near the edges the fit misses a point that is left out of it by about 8 meV, on average.", "The bands have a gap of 0.05 eV, against a gap of 0.04 eV in r²SCAN with spin–orbit coupling. A narrow gap or an overlap can change much with the method, and these results with it. HSE06 was made self-consistent on a thin k-mesh, which can widen a narrow gap by about 0.05 eV.", "Within 0.3 eV of their bottom, the conduction bands have minima at a point near k = (0.04, 0.01, 0.13) (2 valleys, in one spin–orbit branch). Here k is in the reciprocal axes of the conventional cell. Valleys with a barrier of under 15 meV between them count as one. Where the coupling parts the spins, a valley that is named for a point may lie beside it.", "If the real crystal has a gap, even HSE06 may leave it too narrow or closed, since the structure was relaxed without one, which can move the bonds that set it.", "The undoped crystal's own electrons and holes change the coefficient by 10 μV/K or more up to 10¹⁸ per cm³ at 300 K, up to 10¹⁹ at 600 K and up to 10¹⁹ at 900 K, and the second set's often at heavier doping and lower temperature too. Those values hang on the gap, and on giving electrons and holes the same relaxation time.", "A null Seebeck coefficient at one doping is where the Fermi level would lie over 0.5 eV beyond the gap, which wasn't calculated.", "The values without an axis are for grains of all orientations side by side. In so low a symmetry the axes are the conductivity's principal ones, which are found anew at each doping and temperature. It can conduct under 5% as well along the third as it does at best, so the coefficient there is of little use, and a few carriers of the other sign can set it.", "The remaining notes are on the crystal's structure and ground state.", "The ground state's bands, in r²SCAN, touch or overlap only slightly, and that functional can close a real gap."]}, "run_times": {"this_property": ["r²SCAN+SOC single point with band energies, 7 runs (10 atoms, 324 k-points): from 25 s (bands at 8 k-points) to 60 s (bands at 165 k-points) on 16 vCPUs (AMD EPYC), summing to 4.5 min.", "Gaussian-process model of a hybrid's correction to the bands, 3 runs: 2 s each on 4 vCPUs (AMD EPYC), summing to 6 s.", "HSE06+SOC single point with band energies, 2 runs (10 atoms, 24 k-points, light settings): 1.8 min (bands at 19 k-points) and 2.4 min (bands at 24 k-points) on 16 vCPUs (AMD EPYC).", "BoltzTraP2, band interpolation and Boltzmann transport (10 atoms, 6 bands, 462 irreducible k-points): 33 s on 4 vCPUs (AMD EPYC).", "BoltzTraP2, band interpolation and search for valleys (10 atoms, 6 bands, 462 irreducible k-points): 30 s on 4 vCPUs (AMD EPYC).", "Together these used 2.4 vCPU-hours."]}}